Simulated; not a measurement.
{"formula": "LaUO2I2", "space_group": "P4mm", "property": "altermagnetism and spin splitting", "method": {"name": "r²SCAN+rVV10", "program": "dft", "known_error": "Its classing of a given order agreed with a second analysis for all 137 antiferromagnets in our tests, so it is as sure as the calculated order and structure."}, "notes": ["These values belong to the calculated collinear order, which may well not be the real one, and another order would have others.", "The values leave out spin–orbit coupling.", "The remaining notes are on the crystal's structure and ground state.", "A partly filled 5f shell has several states in r²SCAN, and a calculation can end in one that is up to 0.1 eV per atom above the lowest, with another gap and another ranking of the magnetic orders.", "The moments on uranium are the spins alone, without the orbital moment, which opposes the spin and is usually as large or larger. The real moments on uranium, and their order, may be quite different, or they may vanish.", "r²SCAN puts the filled 5f levels of uranium too high and the empty ones too low, so the real gap may be much wider than r²SCAN's, as it was by 1.5 to 2 eV in our tests of three dioxides.", "With spin–orbit coupling a gap in r²SCAN+rVV10 is usually too narrow, so it needn't be nearer the real one than the gap without.", "r²SCAN+rVV10 can choose the wrong magnetic order, or give one to a crystal that really has none."], "caution": "The crystal's structure or ground state is in some doubt; see the notes after the results.", "structure": {"cell": {"a": 4.096, "c": 9.15}, "sites": [["La", "1a", 0, 0, 0], ["U", "1b", 0.5, 0.5, 0.2644], ["O", "2c", 0.5, 0, 0.1334], ["I", "1a", 0, 0, 0.4606], ["I", "1b", 0.5, 0.5, 0.7949]], "relaxed_in": "r²SCAN+rVV10", "starting_structure": "a calculated one from the Open Quantum Materials Database"}, "values": {"is_altermagnet": false, "largest_spin_moment_within_a_sphere_μB": 2.34}, "ground_state": {"method": "r²SCAN+rVV10", "program": "dft", "energy_above_hull_meV_per_atom": 2, "magnetic_order": "antiferromagnetic"}, "notes_on_the_results": {"notes": ["In the calculated order, spins are opposed in 1/4 of the U–U pairs at 4.10 Å and in half at 5.79 Å. The real crystal's pattern can be another.", "It isn't an altermagnet, since a translation takes one spin's atoms to the other's, which makes the two spins' bands the same at every k-point. None of the orders that were searched is one.", "The remaining notes are on the crystal's structure and ground state.", "In its magnetic order, a distortion strains the crystal by up to 0.8% and shifts atoms by up to 0.01 Å, which is averaged out in the structure that is given.", "The ground state's band edges weren't searched for again with spin–orbit coupling, so its gap with that may be too wide."]}}